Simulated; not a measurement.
{"formula": "TiNiAs", "space_group": "Pnma", "property": "phonon-limited electrical resistivity", "method": {"name": "Harmonic phonons and their coupling to the electrons by linear response in r²SCAN, without spin–orbit coupling, and then the Boltzmann equation, whose result our own script scales to the converged plasma energy", "program": "dft", "known_error": "In our tests it gave 0.35 to 1.6 times the measured resistivities of 37 compounds, and typically 0.85 times."}, "notes": ["The mesh of phonons stands for a supercell 11 Å wide. The electrons' smearing of 0.4 eV, with which the phonons were calculated, can hide a weak charge-density wave. For the sums over the Fermi surface, the phonons and their coupling were interpolated onto a much denser mesh.", "The resistivity that is given without an axis is the inverse of the conductivity's mean over directions, the mean free path is a mean too, and the plasma energy a root mean square.", "In our tests on 20 superconductors, λ in r²SCAN was typically 1.5 times the value inferred from experiment."], "caution": "Some of these results are doubtful; see the notes after them.", "structure": {"cell": {"a": 6.213, "b": 3.702, "c": 7.101}, "sites": [["Ti", "4c", 0.0247, 0.25, 0.1778], ["Ni", "4c", 0.1485, 0.25, 0.565], ["As", "4c", 0.2683, 0.25, 0.8788]], "relaxed_in": "r²SCAN", "starting_structure": "a calculated one from the Materials Project"}, "values": {"resistivity_300K_microohm_cm": 99, "resistivity_by_axis_300K_microohm_cm": {"a": 74, "b": 140, "c": 100}, "resistivity_rise_300K_percent_per_K": 0.37, "resistivity_77K_microohm_cm": 14, "resistivity_of_8nm_wire_along_best_of_three_axes_300K_microohm_cm": 89, "current_weighted_mean_free_path_300K_nm": 2.3, "drude_lifetime_300K_fs": 11, "electronic_thermal_conductivity_by_wiedemann_franz_300K_W_per_m_K": 7.4, "plasma_energy_eV": 2.1, "plasma_energy_by_axis_eV": {"a": 2.5, "b": 1.8, "c": 2.1}, "root_mean_square_fermi_speed_1e6_m_per_s": 0.19, "states_of_both_spins_at_fermi_level_per_eV_per_atom": 0.65, "electron_phonon_coupling_lambda": 0.41, "transport_electron_phonon_coupling": 0.42, "phonon_energy_below_which_half_of_the_transport_coupling_lies_meV": 18, "phonon_energy_below_which_half_of_the_resistivity_at_77K_lies_meV": 15}, "ground_state": {"method": "r²SCAN", "program": "dft", "energy_above_hull_meV_per_atom": 0, "magnetic_order": "none"}, "notes_on_the_results": {"notes": ["In μΩ cm, the resistivity is 1207 times the transport coupling, λ_tr, over the square of the plasma energy in eV, times 0.95 for how fully 300 K excites the phonons, and times 0.94 for the rest: the current favours the states that scatter least, and the bands change within kT of the Fermi level. The rise with temperature and the value at 77 K are by Ziman's formula, which at 77 K lay 10 to 80% above the full Boltzmann equation in our tests.", "The mean free path is so short that a real crystal's resistivity would begin to saturate, below the value given. The wire is a square one along a, the best of three directions at right angles, whose walls scatter every electron diffusely. Wires in other directions may differ: in our two tests on cubic metals, they gave up to 7% more in NiAl, and about twice as much in ReO₃.", "The mean free path isn't scaled to the converged plasma energy, and its convergence with the mesh for the Fermi surface wasn't checked. With an eighth of the points on the mesh for the Fermi surface, the resistivity comes out within 1%, and the wire's differs by under 1%. The full mesh's density of states is within 3% of the converged one. The phonons' own mesh wasn't refined. At q = (0, 0, 0.5), q = (0, 0.5, 0), q = (0, 0.5, 0.5), q = (0.5, 0, 0.5), q = (0.5, 0.5, 0) and q = (0.5, 0.5, 0.5) in the reciprocal axes of the cell that is given, where a distortion would double the primitive cell, the phonons are merely interpolated, so an instability there could be missed.", "The remaining notes are on the crystal's structure and ground state.", "Learned potentials relaxed some other structures of this formula and put them higher, and DFT didn't calculate them, so one may still be lower."]}, "run_times": {"this_property": ["r²SCAN single point, 2 runs (12 atoms): 13 s (60 k-points) and 48 s (540 k-points) on 4 vCPUs (Intel Xeon).", "r²SCAN relaxation (12 atoms, 240 k-points, 3 steps): 19 s on 16 vCPUs (Intel Xeon).", "r²SCAN DFPT electron–phonon coupling with its ground state, Boltzmann resistivity and Eliashberg equations (12 atoms, 324 k-points, 12-point q-mesh, 6,144-point fine k- and q-mesh): 65 min on 60 vCPUs (Intel Xeon).", "Together these used 65 vCPU-hours."]}}